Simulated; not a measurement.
{"formula": "KCmSiS4", "space_group": "P2_1", "property": "relaxed structure and formation energy", "method": {"name": "r²SCAN+rVV10", "program": "dft", "known_error": "On compounds of Pa to Cm in our tests, with or without rVV10, it missed over 50 measured formation enthalpies by 0.07 to 0.08 eV per atom and 147 volumes by 2.2% on average."}, "notes": ["DFT took every step of the relaxation. No distortion of lower symmetry was looked for, except any that an order of spins or orbitals brings, so the crystal may be unstable against one.", "The values with spin–orbit coupling rest on a further run, with no atom moved and the spins started along c. All the others leave it out. With Pa to Cm we haven't tested the coupling's effect on the formation energy against measurement, and it can differ much between functionals and between programs.", "The hull is built from a list of measured and predicted phases of these elements, in the same method. Most of those were relaxed by a learned potential and then loosely by DFT, which in a few left the potential's cell as it was.", "In our tests the cohesive energies of Th to Cm missed by up to 1 eV per atom.", "The density takes Cm's mass number as 247.", "A label such as S1 counts that element's sites, in the structure's order.", "Nearly all the compounds of Cm from which the hull is built are copies of like elements' compounds, so a missing competing phase is likelier than usual.", "Curium has no stable isotope, so this crystal is radioactive.", "The gap in r²SCAN+rVV10 is typically 20 to 30% too narrow, by our tests.", "With spin–orbit coupling a gap in r²SCAN+rVV10 is usually too narrow, so it needn't be nearer the real one than the gap without.", "r²SCAN+rVV10 can choose the wrong magnetic order, or give one to a crystal that really has none."], "structure": {"cell": {"a": 6.439, "b": 6.601, "c": 8.519, "beta": 107.8}, "sites": [["K", "2a", 0.2279, 0, 0.4341], ["Cm", "2a", 0.2705, 0.0173, 0.9488], ["Si", "2a", 0.2835, 0.4849, 0.1826], ["S", "2a", 0.0899, 0.4411, 0.9334], ["S", "2a", 0.0883, 0.4848, 0.3393], ["S", "2a", 0.4802, 0.7498, 0.2134], ["S", "2a", 0.4799, 0.7496, 0.7706]], "relaxed_in": "r²SCAN+rVV10", "before_relaxation": {"source": "a guess, made by putting other elements into another crystal's structure, with its cell estimated from like compounds, by learned potentials and a fit to DFT's volumes", "space_group": "P2_1", "cell": {"a": 6.472, "b": 6.69, "c": 8.72, "beta": 107.63}, "sites": [["K", "2a", 0.2323, 0, 0.4354], ["Cm", "2a", 0.2709, 0.0183, 0.9504], ["Si", "2a", 0.2788, 0.4806, 0.1743], ["S", "2a", 0.082, 0.4261, 0.935], ["S", "2a", 0.0844, 0.482, 0.3281], ["S", "2a", 0.4724, 0.7438, 0.2009], ["S", "2a", 0.4825, 0.7513, 0.7783]]}}, "values": {"formation_energy_eV_per_atom": -1.607, "energy_above_hull_meV_per_atom": 0, "cohesive_energy_eV_per_atom": 4.78, "band_gap_eV": 3.03, "gap_is_direct": false, "least_direct_gap_eV": 3.09, "density_g_per_cm3": 4.26, "volume_Å3_per_atom": 24.63, "magnetic_order": "antiferromagnetic", "kind_of_order_is_decided_in_this_method": true, "net_moment_μB_per_formula_unit": 0.0, "formation_energy_with_spin_orbit_eV_per_atom": -1.595, "band_gap_with_spin_orbit_eV": 2.78, "dimensions_of_bonding": 3, "is_polar": true, "nearest_neighbours_Å": {"Si–S": 2.1, "Cm–S": 2.82, "K–S": 3.2}, "neighbours": {"K": "8 S at 3.20 to 3.55 Å [1 more S at 4.23 Å]", "Cm": "7 S at 2.82 to 3.02 Å", "Si": "4 S (1 at 2.10 and 3 at 2.13 Å) [SiS₄ tetrahedron, angles 102 to 115°]", "S1": "1 Si at 2.13 Å, 2 Cm at 2.84 and 3.02 Å and 1 K at 3.20 Å", "S2": "1 Si at 2.10 Å, 1 Cm at 2.82 Å and 3 K (1 at 3.21, 1 at 3.36 and 1 at 3.55 Å)", "S3 and S4": "1 Si at 2.13 Å, 2 Cm at 2.86 to 2.92 Å and 2 K at 3.28 to 3.44 Å"}, "shortest_distances_of_other_pairs_Å": {"Cm–Si": 3.39, "K–Si": 3.78}, "lowest_mixture_of_other_formulas": [{"formula": "K2Si2S5", "space_group": "C2/c", "share_of_atoms": 0.643, "formation_energy_eV_per_atom": -1.167, "structure_is_from": "OQMD"}, {"formula": "Cm2S3", "space_group": "Pnma", "share_of_atoms": 0.357, "formation_energy_eV_per_atom": -2.291, "structure_is_by_analogy": true}], "energy_above_that_mixture_meV_per_atom": -38}, "notes_on_the_results": {"notes": ["Through its 7 S, Cm shares edges with 2 Cm and 3 Si, and corners with 2 Cm and 1 Si. Through its 4 S, Si shares edges with 3 Cm, and a corner with 1 Cm. That count leaves out K.", "The formation energy is relative to bcc K, antiferromagnetic distorted double hcp Cm, diamond Si and orthorhombic S₈.", "Another structure of this formula, one built by analogy with a form of KLaSiS₄, in space group P2_1/m, lies 5 meV per atom above the crystal, which counts as a tie, and has nearly the same volume.", "The relaxed crystal is itself among the listed phases, one built by analogy with a form of KYSiS₄.", "The band gap is indirect, from the zone-boundary point k = (0.5, 0, −0.5) to the zone-boundary point k = (0.5, 0.5, 0). The least direct gap lies at the zone-boundary point k = (0.5, 0, −0.5). Here k is in the reciprocal axes of the conventional cell."]}, "run_times": {"relaxation_and_ground_state": ["r²SCAN+rVV10 single point, 5 runs (14 atoms, spin-polarised): from 61 s (24 k-points, light settings) to 1.8 min (24 k-points) on 4 vCPUs (Intel Xeon), summing to 6.0 min.", "r²SCAN+rVV10 single point, 11 runs (spin-polarised): from 17 s (28 atoms, 12 k-points, light settings) to 66 s (14 atoms, 120 k-points) on 16 vCPUs, summing to 5.3 min.", "r²SCAN+rVV10 relaxation (14 atoms, 24 k-points, spin-polarised, 8 steps): 4.2 min on 16 vCPUs (Intel Xeon).", "r²SCAN+rVV10 single point with band energies, 4 runs (14 atoms, spin-polarised): from 44 s (3×3×3 k-mesh, bands at 12 k-points) to 3.1 min (120 k-points, bands at 113 k-points) on 16 vCPUs (Intel Xeon), summing to 7.4 min.", "r²SCAN+rVV10+SOC single point with band energies, 2 runs (14 atoms, 3×3×3 k-mesh): 2.6 min (bands at 12 k-points) and 15 min (with a search for the band edges over many further k-points) on 16 vCPUs (Intel Xeon).", "Together these used 9.7 vCPU-hours."]}}